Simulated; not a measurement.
{"formula": "Cs2CrO4", "space_group": "Pnma", "property": "electric field gradients and quadrupole couplings", "method": {"name": "r²SCAN", "program": "dft", "known_error": "In our tests on 74 crystals, 83 quadrupole couplings of various elements lay typically 10% from the measured ones, and within 25% four times in five, though small ones can be far off."}, "notes": ["The gradients are for atoms at rest. Vzz is the tensor's principal value of largest size. A coupling is the size of eQVzz/h, for the isotope's tabulated quadrupole moment Q (Stone, IAEA, INDC(NDS)-0833, 2021). A site's number counts its element's sites in the structure's order.", "The remaining notes are on the crystal's structure and ground state.", "In a chromate or an alkali metal's vanadate, the gap in r²SCAN can be too wide, as four were by 15 to 23% in our tests."], "structure": {"cell": {"a": 8.452, "b": 6.295, "c": 11.216}, "sites": [["Cs", "4c", 0.0153, 0.25, 0.1949], ["Cs", "4c", 0.3315, 0.25, 0.9101], ["Cr", "4c", 0.2647, 0.25, 0.5799], ["O", "4c", 0.208, 0.25, 0.4393], ["O", "4c", 0.4583, 0.25, 0.5876], ["O", "8d", 0.1948, 0.0361, 0.6455]], "relaxed_in": "r²SCAN", "starting_structure": "a measured one from the Crystallography Open Database"}, "values": {"sites": {"Cs1": {"Vzz_1e21_V_per_m2": -5.42, "asymmetry": 0.54, "isotope": "133Cs", "quadrupole_coupling_size_MHz": 0.449, "highest_NQR_line_MHz": 0.093}, "Cs2": {"Vzz_1e21_V_per_m2": 1.87, "asymmetry": 0.56, "isotope": "133Cs", "quadrupole_coupling_size_MHz": 0.155, "highest_NQR_line_MHz": 0.032}, "Cr": {"Vzz_1e21_V_per_m2": 0.47, "asymmetry": 0.23, "isotope": "53Cr", "quadrupole_coupling_size_MHz": 1.69, "highest_NQR_line_MHz": 0.852}, "O1": {"Vzz_1e21_V_per_m2": 3.12, "asymmetry": 0.07, "Vzz_axis": "towards a neighbouring Cr", "isotope": "17O", "quadrupole_coupling_size_MHz": 1.93, "highest_NQR_line_MHz": 0.578}, "O2": {"Vzz_1e21_V_per_m2": 2.74, "asymmetry": 0.14, "Vzz_axis": "along a (towards a neighbouring Cr)", "isotope": "17O", "quadrupole_coupling_size_MHz": 1.7, "highest_NQR_line_MHz": 0.507}, "O3": {"Vzz_1e21_V_per_m2": 3.0, "asymmetry": 0.22, "Vzz_axis": "towards a neighbouring Cr", "isotope": "17O", "quadrupole_coupling_size_MHz": 1.86, "highest_NQR_line_MHz": 0.552}}}, "measured": ["The measured quadrupole coupling of its Cr atoms is 1.23 MHz, for ⁵³Cr, at 295 K, by nuclear magnetic resonance (quoted by Bastow et al., Physical Review Materials, 2023).", "The measured quadrupole coupling of its Cs atoms is 0.38 MHz, for ¹³³Cs, the larger of two sites' couplings, by nuclear magnetic resonance, on a single crystal (quoted by Bräuniger, Molecules, 2024)."], "ground_state": {"method": "r²SCAN", "program": "dft", "energy_above_hull_meV_per_atom": 0, "magnetic_order": "none"}, "notes_on_the_results": {"notes": ["By Löwdin's projections, O1's p orbital along the axis of Vzz holds 1.50 electrons, and the two across it 1.61 each on average; O2's p orbital along the axis of Vzz holds 1.50 electrons, and the two across it 1.60 each on average; O3's p orbital along the axis of Vzz holds 1.50 electrons, and the two across it 1.61 each on average. These counts move charge from anions to cations, so they compare only between sites with like neighbours, and to about 0.03 electron. In our tests an imbalance of under 0.2 electron followed the gradient poorly."]}, "run_times": {"this_property": ["r²SCAN single point with electric field gradients (28 atoms, 72 k-points): 17 s on 16 vCPUs (AMD EPYC).", "r²SCAN single point (28 atoms, 72 k-points): 28 s on 16 vCPUs (AMD EPYC).", "Together these used 12 vCPU-minutes."]}}